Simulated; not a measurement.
{"formula": "CsMoO3(IO3)", "space_group": "Pna2_1", "property": "infrared spectrum", "method": {"name": "r²SCAN, from the harmonic vibrations at Γ and the Born charges", "program": "dft", "known_error": "In our tests of r²SCAN on 200 measured infrared and Raman lines of 41 crystals, half of the frequencies were within 1.6% and nine in ten within 7%, soft ones worst, but no intensity was compared with a measurement."}, "notes": ["By symmetry, the optical modes are 27A2, seen in Raman spectra alone; and 26A1 + 26B1 + 26B2, seen in both Raman and infrared spectra.", "Only a few kinds of bond are examined in naming a mode's motion, so it may also stretch others.", "The lines are at their harmonic, transverse frequencies. Stability away from Γ wasn't calculated. Intensities are areas, averaged over directions and for a mole of the formula as it's written. A relative one has the largest as 100, and is null where symmetry forbids the line. Brackets give the direction of the field that is absorbed. Only the main shares of the kinetic energy are given.", "The values leave out spin–orbit coupling.", "The remaining notes are on the crystal's structure and ground state.", "The gap in r²SCAN is typically 20 to 30% too narrow, by our tests."], "values": {"infrared_active_lines": 78, "strongest_line_cm-1": 597, "its_intensity_km_per_mol": 1909, "total_intensity_km_per_mol": 8023, "highest_polar_longitudinal_frequency_cm-1": 969, "lines": [{"frequency_cm-1": 34, "symmetry": "A1 (∥ c)", "relative_intensity": 0, "raman_active": true, "kinetic_energy": "Cs 60%, I 19%, O 18%"}, {"frequency_cm-1": 34, "symmetry": "A2", "relative_intensity": null, "raman_active": true, "kinetic_energy": "Cs 75%"}, {"frequency_cm-1": 45, "symmetry": "B2 (∥ b)", "relative_intensity": 0, "raman_active": true, "kinetic_energy": "Cs 72%"}, {"frequency_cm-1": 51, "symmetry": "A2", "relative_intensity": null, "raman_active": true, "kinetic_energy": "Cs 74%"}, {"frequency_cm-1": 53, "symmetry": "B1 (∥ a)", "relative_intensity": 0, "raman_active": true, "kinetic_energy": "Cs 88%"}, {"frequency_cm-1": 55, "symmetry": "A2", "relative_intensity": null, "raman_active": true, "kinetic_energy": "Cs 38%, Mo 37%, O 20%"}, {"frequency_cm-1": 55, "symmetry": "A1 (∥ c)", "relative_intensity": 0, "raman_active": true, "kinetic_energy": "Cs 68%, I 21%"}, {"frequency_cm-1": 55, "symmetry": "B2 (∥ b)", "relative_intensity": 0, "raman_active": true, "kinetic_energy": "Cs 92%"}, {"frequency_cm-1": 57, "symmetry": "B1 (∥ a)", "relative_intensity": 0, "raman_active": true, "kinetic_energy": "Cs 69%, I 18%"}, {"frequency_cm-1": 58, "symmetry": "A2", "relative_intensity": null, "raman_active": true, "kinetic_energy": "Cs 53%, O 18%"}, {"frequency_cm-1": 59, "symmetry": "A1 (∥ c)", "relative_intensity": 0, "raman_active": true, "kinetic_energy": "Cs 68%, I 15%"}, {"frequency_cm-1": 63, "symmetry": "B1 (∥ a)", "relative_intensity": 1, "raman_active": true, "kinetic_energy": "Cs 72%"}, {"frequency_cm-1": 67, "symmetry": "A1 (∥ c)", "relative_intensity": 0, "raman_active": true, "kinetic_energy": "Cs 42%, I 32%, O 16%"}, {"frequency_cm-1": 70, "symmetry": "B2 (∥ b)", "relative_intensity": 1, "raman_active": true, "kinetic_energy": "Cs 68%"}, {"frequency_cm-1": 76, "symmetry": "B1 (∥ a)", "relative_intensity": 0, "raman_active": true, "kinetic_energy": "Mo 28%, I 25%, Cs 24%"}, {"frequency_cm-1": 77, "symmetry": "B2 (∥ b)", "relative_intensity": 0, "raman_active": true, "kinetic_energy": "O 32%, Mo 31%, I 19%"}, {"frequency_cm-1": 79, "symmetry": "A1 (∥ c)", "relative_intensity": 0, "raman_active": true, "kinetic_energy": "O 36%, Mo 30%, I 25%"}, {"frequency_cm-1": 82, "symmetry": "A2", "relative_intensity": null, "raman_active": true, "kinetic_energy": "I 32%, Cs 30%, O 27%"}, {"frequency_cm-1": 92, "symmetry": "B1 (∥ a)", "relative_intensity": 0, "raman_active": true, "kinetic_energy": "I 55%, O 30%"}, {"frequency_cm-1": 96, "symmetry": "A2", "relative_intensity": null, "raman_active": true, "kinetic_energy": "O 68%, Mo 22%"}, {"frequency_cm-1": 98, "symmetry": "A1 (∥ c)", "relative_intensity": 0, "raman_active": true, "kinetic_energy": "I 43%, O 31%, Cs 17%"}, {"frequency_cm-1": 99, "symmetry": "A2", "relative_intensity": null, "raman_active": true, "kinetic_energy": "I 53%, O 24%, Cs 17%"}, {"frequency_cm-1": 101, "symmetry": "B2 (∥ b)", "relative_intensity": 0, "raman_active": true, "kinetic_energy": "O 36%, I 36%"}, {"frequency_cm-1": 103, "symmetry": "B1 (∥ a)", "relative_intensity": 0, "raman_active": true, "kinetic_energy": "O 55%, Mo 33%"}, {"frequency_cm-1": 116, "symmetry": "A1 (∥ c)", "relative_intensity": 3, "raman_active": true, "kinetic_energy": "O 53%, Mo 34%"}, {"frequency_cm-1": 120, "symmetry": "B2 (∥ b)", "relative_intensity": 0, "raman_active": true, "kinetic_energy": "O 46%, I 38%"}, {"frequency_cm-1": 125, "symmetry": "B1 (∥ a)", "relative_intensity": 0, "raman_active": true, "kinetic_energy": "I 46%, O 33%, Mo 18%"}, {"frequency_cm-1": 126, "symmetry": "A1 (∥ c)", "relative_intensity": 2, "raman_active": true, "kinetic_energy": "O 58%, Mo 37%"}, {"frequency_cm-1": 133, "symmetry": "A2", "relative_intensity": null, "raman_active": true, "kinetic_energy": "O 61%, Mo 26%"}, {"frequency_cm-1": 142, "symmetry": "B2 (∥ b)", "relative_intensity": 0, "raman_active": true, "kinetic_energy": "O 55%, I 40%"}, {"frequency_cm-1": 143, "symmetry": "A2", "relative_intensity": null, "raman_active": true, "kinetic_energy": "O 59%, I 26%"}, {"frequency_cm-1": 145, "symmetry": "B1 (∥ a)", "relative_intensity": 0, "raman_active": true, "kinetic_energy": "O 62%, Mo 19%, I 16%"}, {"frequency_cm-1": 151, "symmetry": "A2", "relative_intensity": null, "raman_active": true, "kinetic_energy": "O 73%, I 26%"}, {"frequency_cm-1": 151, "symmetry": "B2 (∥ b)", "relative_intensity": 0, "raman_active": true, "kinetic_energy": "O 90%"}, {"frequency_cm-1": 154, "symmetry": "A1 (∥ c)", "relative_intensity": 7, "raman_active": true, "kinetic_energy": "O 73%, I 16%"}, {"frequency_cm-1": 159, "symmetry": "A2", "relative_intensity": null, "raman_active": true, "kinetic_energy": "O 52%, I 45%"}, {"frequency_cm-1": 160, "symmetry": "A1 (∥ c)", "relative_intensity": 0, "raman_active": true, "kinetic_energy": "O 91%"}, {"frequency_cm-1": 168, "symmetry": "B2 (∥ b)", "relative_intensity": 1, "raman_active": true, "kinetic_energy": "I 49%, O 42%"}, {"frequency_cm-1": 172, "symmetry": "B1 (∥ a)", "relative_intensity": 0, "raman_active": true, "kinetic_energy": "O 91%"}, {"frequency_cm-1": 188, "symmetry": "A2", "relative_intensity": null, "raman_active": true, "kinetic_energy": "O 60%, Mo 31%"}, {"frequency_cm-1": 188, "symmetry": "B2 (∥ b)", "relative_intensity": 1, "raman_active": true, "kinetic_energy": "O 87%"}, {"frequency_cm-1": 191, "symmetry": "A1 (∥ c)", "relative_intensity": 13, "raman_active": true, "kinetic_energy": "O 77%, Mo 18%"}, {"frequency_cm-1": 191, "symmetry": "A1 (∥ c)", "relative_intensity": 6, "raman_active": true, "kinetic_energy": "O 71%, Mo 24%"}, {"frequency_cm-1": 193, "symmetry": "B1 (∥ a)", "relative_intensity": 8, "raman_active": true, "kinetic_energy": "O 90%"}, {"frequency_cm-1": 200, "symmetry": "A2", "relative_intensity": null, "raman_active": true, "kinetic_energy": "O 80%, Mo 17%"}, {"frequency_cm-1": 201, "symmetry": "B1 (∥ a)", "relative_intensity": 1, "raman_active": true, "kinetic_energy": "O 78%, Mo 20%"}, {"frequency_cm-1": 214, "symmetry": "A1 (∥ c)", "relative_intensity": 6, "raman_active": true, "kinetic_energy": "O 63%, Mo 31%"}, {"frequency_cm-1": 219, "symmetry": "A2", "relative_intensity": null, "raman_active": true, "kinetic_energy": "O 66%, Mo 33%"}, {"frequency_cm-1": 228, "symmetry": "B2 (∥ b)", "relative_intensity": 5, "raman_active": true, "kinetic_energy": "O 78%, Mo 21%"}, {"frequency_cm-1": 231, "symmetry": "B2 (∥ b)", "relative_intensity": 0, "raman_active": true, "kinetic_energy": "O 83%"}, {"frequency_cm-1": 233, "symmetry": "A1 (∥ c)", "relative_intensity": 0, "raman_active": true, "kinetic_energy": "O 87%"}, {"frequency_cm-1": 247, "symmetry": "B1 (∥ a)", "relative_intensity": 0, "raman_active": true, "kinetic_energy": "O 88%"}, {"frequency_cm-1": 250, "symmetry": "A2", "relative_intensity": null, "raman_active": true, "kinetic_energy": "O 76%, Mo 17%"}, {"frequency_cm-1": 256, "symmetry": "B1 (∥ a)", "relative_intensity": 0, "raman_active": true, "kinetic_energy": "O 89%"}, {"frequency_cm-1": 257, "symmetry": "B2 (∥ b)", "relative_intensity": 0, "raman_active": true, "kinetic_energy": "O 91%"}, {"frequency_cm-1": 289, "symmetry": "B2 (∥ b)", "relative_intensity": 3, "raman_active": true, "kinetic_energy": "O 91%"}, {"frequency_cm-1": 299, "symmetry": "B1 (∥ a)", "relative_intensity": 3, "raman_active": true, "kinetic_energy": "O 91%"}, {"frequency_cm-1": 311, "symmetry": "A1 (∥ c)", "relative_intensity": 0, "raman_active": true, "kinetic_energy": "O 86%"}, {"frequency_cm-1": 312, "symmetry": "B1 (∥ a)", "relative_intensity": 2, "raman_active": true, "kinetic_energy": "O 90%"}, {"frequency_cm-1": 318, "symmetry": "A1 (∥ c)", "relative_intensity": 40, "raman_active": true, "kinetic_energy": "O 88%"}, {"frequency_cm-1": 319, "symmetry": "B2 (∥ b)", "relative_intensity": 3, "raman_active": true, "kinetic_energy": "O 94%"}, {"frequency_cm-1": 323, "symmetry": "A2", "relative_intensity": null, "raman_active": true, "kinetic_energy": "O 95%"}, {"frequency_cm-1": 326, "symmetry": "B1 (∥ a)", "relative_intensity": 9, "raman_active": true, "kinetic_energy": "O 86%"}, {"frequency_cm-1": 340, "symmetry": "B2 (∥ b)", "relative_intensity": 0, "raman_active": true, "kinetic_energy": "O 80%, Mo 19%"}, {"frequency_cm-1": 346, "symmetry": "A2", "relative_intensity": null, "raman_active": true, "kinetic_energy": "O 88%"}, {"frequency_cm-1": 350, "symmetry": "A1 (∥ c)", "relative_intensity": 2, "raman_active": true, "kinetic_energy": "O 94%"}, {"frequency_cm-1": 362, "symmetry": "B1 (∥ a)", "relative_intensity": 2, "raman_active": true, "kinetic_energy": "O 91%"}, {"frequency_cm-1": 369, "symmetry": "A2", "relative_intensity": null, "raman_active": true, "kinetic_energy": "O 91%"}, {"frequency_cm-1": 373, "symmetry": "B2 (∥ b)", "relative_intensity": 1, "raman_active": true, "kinetic_energy": "O 90%"}, {"frequency_cm-1": 374, "symmetry": "A2", "relative_intensity": null, "raman_active": true, "kinetic_energy": "O 96%"}, {"frequency_cm-1": 378, "symmetry": "B1 (∥ a)", "relative_intensity": 0, "raman_active": true, "kinetic_energy": "O 86%"}, {"frequency_cm-1": 379, "symmetry": "A1 (∥ c)", "relative_intensity": 0, "raman_active": true, "kinetic_energy": "O 89%"}, {"frequency_cm-1": 380, "symmetry": "B2 (∥ b)", "relative_intensity": 3, "raman_active": true, "kinetic_energy": "O 87%"}, {"frequency_cm-1": 393, "symmetry": "A2", "relative_intensity": null, "raman_active": true, "kinetic_energy": "O 88%"}, {"frequency_cm-1": 394, "symmetry": "A1 (∥ c)", "relative_intensity": 0, "raman_active": true, "kinetic_energy": "O 96%"}, {"frequency_cm-1": 415, "symmetry": "B2 (∥ b)", "relative_intensity": 2, "raman_active": true, "kinetic_energy": "O 73%, Mo 21%"}, {"frequency_cm-1": 416, "symmetry": "B1 (∥ a)", "relative_intensity": 3, "raman_active": true, "kinetic_energy": "O 62%, Mo 33%"}, {"frequency_cm-1": 429, "symmetry": "A2", "relative_intensity": null, "raman_active": true, "kinetic_energy": "O 92%"}, {"frequency_cm-1": 431, "symmetry": "B2 (∥ b)", "relative_intensity": 0, "raman_active": true, "kinetic_energy": "O 64%, Mo 33%"}, {"frequency_cm-1": 435, "symmetry": "B1 (∥ a)", "relative_intensity": 0, "raman_active": true, "kinetic_energy": "O 77%, Mo 21%"}, {"frequency_cm-1": 440, "symmetry": "A1 (∥ c)", "relative_intensity": 1, "raman_active": true, "kinetic_energy": "O 89%"}, {"frequency_cm-1": 597, "symmetry": "A1 (∥ c)", "relative_intensity": 100, "raman_active": true, "kinetic_energy": "O 97%", "motion": "stretches Mo–O"}, {"frequency_cm-1": 597, "symmetry": "A2", "relative_intensity": null, "raman_active": true, "kinetic_energy": "O 97%", "motion": "stretches Mo–O"}, {"frequency_cm-1": 688, "symmetry": "B1 (∥ a)", "relative_intensity": 41, "raman_active": true, "kinetic_energy": "O 90%", "motion": "stretches I–O"}, {"frequency_cm-1": 692, "symmetry": "A1 (∥ c)", "relative_intensity": 3, "raman_active": true, "kinetic_energy": "O 89%", "motion": "stretches I–O"}, {"frequency_cm-1": 695, "symmetry": "B2 (∥ b)", "relative_intensity": 23, "raman_active": true, "kinetic_energy": "O 90%", "motion": "stretches I–O"}, {"frequency_cm-1": 711, "symmetry": "A2", "relative_intensity": null, "raman_active": true, "kinetic_energy": "O 90%", "motion": "stretches I–O"}, {"frequency_cm-1": 717, "symmetry": "B1 (∥ a)", "relative_intensity": 18, "raman_active": true, "kinetic_energy": "O 89%", "motion": "stretches I–O"}, {"frequency_cm-1": 717, "symmetry": "A1 (∥ c)", "relative_intensity": 1, "raman_active": true, "kinetic_energy": "O 89%", "motion": "stretches I–O"}, {"frequency_cm-1": 750, "symmetry": "B2 (∥ b)", "relative_intensity": 16, "raman_active": true, "kinetic_energy": "O 88%", "motion": "stretches I–O"}, {"frequency_cm-1": 770, "symmetry": "A1 (∥ c)", "relative_intensity": 5, "raman_active": true, "kinetic_energy": "O 92%", "motion": "stretches I–O"}, {"frequency_cm-1": 773, "symmetry": "A2", "relative_intensity": null, "raman_active": true, "kinetic_energy": "O 88%", "motion": "stretches I–O"}, {"frequency_cm-1": 774, "symmetry": "B1 (∥ a)", "relative_intensity": 0, "raman_active": true, "kinetic_energy": "O 90%", "motion": "stretches I–O"}, {"frequency_cm-1": 791, "symmetry": "B2 (∥ b)", "relative_intensity": 13, "raman_active": true, "kinetic_energy": "O 89%", "motion": "stretches Mo–O and I–O"}, {"frequency_cm-1": 802, "symmetry": "A2", "relative_intensity": null, "raman_active": true, "kinetic_energy": "O 90%", "motion": "stretches I–O"}, {"frequency_cm-1": 811, "symmetry": "B2 (∥ b)", "relative_intensity": 12, "raman_active": true, "kinetic_energy": "O 90%", "motion": "stretches Mo–O and I–O"}, {"frequency_cm-1": 833, "symmetry": "B1 (∥ a)", "relative_intensity": 8, "raman_active": true, "kinetic_energy": "O 89%", "motion": "stretches Mo–O"}, {"frequency_cm-1": 867, "symmetry": "A1 (∥ c)", "relative_intensity": 5, "raman_active": true, "kinetic_energy": "O 82%, Mo 17%", "motion": "stretches Mo–O"}, {"frequency_cm-1": 882, "symmetry": "B1 (∥ a)", "relative_intensity": 27, "raman_active": true, "kinetic_energy": "O 83%, Mo 17%", "motion": "stretches Mo–O"}, {"frequency_cm-1": 894, "symmetry": "A2", "relative_intensity": null, "raman_active": true, "kinetic_energy": "O 84%, Mo 16%", "motion": "stretches Mo–O"}, {"frequency_cm-1": 907, "symmetry": "B2 (∥ b)", "relative_intensity": 0, "raman_active": true, "kinetic_energy": "O 82%, Mo 18%", "motion": "stretches Mo–O"}, {"frequency_cm-1": 941, "symmetry": "A2", "relative_intensity": null, "raman_active": true, "kinetic_energy": "O 91%", "motion": "stretches Mo–O"}, {"frequency_cm-1": 945, "symmetry": "A1 (∥ c)", "relative_intensity": 0, "raman_active": true, "kinetic_energy": "O 91%", "motion": "stretches Mo–O"}, {"frequency_cm-1": 958, "symmetry": "B2 (∥ b)", "relative_intensity": 7, "raman_active": true, "kinetic_energy": "O 94%", "motion": "stretches Mo–O"}, {"frequency_cm-1": 969, "symmetry": "B1 (∥ a)", "relative_intensity": 0, "raman_active": true, "kinetic_energy": "O 93%", "motion": "stretches Mo–O"}]}, "structure": {"cell": {"a": 7.926, "b": 10.492, "c": 7.44}, "sites": [["Cs", "4a", 0.0151, 0.1225, 0], ["Mo", "4a", 0.0063, 0.4718, 0.2302], ["I", "4a", 0.2255, 0.7393, 0.0571], ["O", "4a", 0.0569, 0.51, 0.9683], ["O", "4a", 0.0727, 0.1582, 0.5457], ["O", "4a", 0.1385, 0.6425, 0.671], ["O", "4a", 0.1399, 0.6546, 0.2544], ["O", "4a", 0.1896, 0.3862, 0.2619], ["O", "4a", 0.2165, 0.3835, 0.6767]], "relaxed_in": "r²SCAN", "starting_structure": "a measured one from the Crystallography Open Database"}, "ground_state": {"method": "r²SCAN", "program": "dft", "energy_above_hull_meV_per_atom": 0, "magnetic_order": "none"}, "notes_on_the_results": {"notes": ["The Born charges, as means over directions and each element's atoms, are 1.43 for Cs, 6.09 for Mo, 3.93 for I and −1.91 for O. A line's dipole needn't follow from the mean Born charges, since their principal values run from 4.62 to 8.45 for Mo, from 2.63 to 5.36 for I and from −6.30 to −0.61 for O."]}, "run_times": {"this_property": ["r²SCAN DFPT Γ-point phonons, permittivity and Born charges with their ground state (36 atoms, 24 k-points, further k-points of its own for the field's response): 6.5 min on 16 vCPUs (Intel Xeon)."]}}